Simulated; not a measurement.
{"film": "Cu", "face": "Cu(111)", "precursor": "Cu(acac)2", "co_reactants": ["NH3", "H2"], "abbreviations": {"Hacac": "acetylacetone (enol), C5H8O2", "acac": "acetylacetonate, C5H7O2"}, "about": "A calculated cycle of thermal atomic layer deposition (ALD), in growth on one face of the film itself, so it says nothing of nucleation on another material. Its values are calculated, and use a measurement only where they say so. The precursor and the process may never have been tried, and volatility wasn't calculated. * marks an adsorbed species, (g) a gas and (s) a solid. Formulas show which atoms are joined, and no multiple bonds.", "caveat": "In rev-vdW-DF2's tests of this slab with Cl, CO and an adatom, a finer k-mesh than the energies' moved an energy of adsorption by up to 0.02 eV (1.4%), a wider cell (where the site was the same) by 0.03 eV (2.2%), and more held layers by 0.04 eV (3.0%), where the percentages are of those energies' mean size.", "series": ["Thermal ALD on Cu(111) with NH3 and then H2, in which the metal's precursor changes", "Thermal ALD on Cu(111) from Cu(acac)2, in which the co-reactant changes", "Thermal ALD from Cu(acac)2 and NH3 and then H2, in which the film or its face changes"], "conditions": "Cu(acac)2 at 10 Pa for 2 s, then NH3 at 100 Pa for 10 s, then H2 at 100 Pa for 10 s, each followed by 5 s in vacuum.", "method": {"slab": "The slab was cut from the crystal at rev-vdW-DF2's lattice (a = 3.608 Å), and is 6.2 Å thick, with its lowest 50% of atoms held.", "dft": "Plane-wave PAW DFT in our DFT code. Each adsorbed fragment and each step was calculated alone on a slab about 11 to 14 Å wide. Learned potentials proposed poses and paths, and rev-vdW-DF2 gave the structures and the adsorbates' harmonic vibrations. r²SCAN+rVV10, optB88-vdW and RPBE are single points on those. optB88-vdW is close kin to rev-vdW-DF2, so their agreement shows little. RPBE has no dispersion, and can leave a molecule unbound on those structures, which acts as a false barrier to its landing, so its kinetics means little for bulky precursors.", "network": "The steps were listed by rule: the loss of each ligand, the scissions of small fragments, chosen transfers of H and of ligands, and the ways to volatile products. A step outside that list may be faster. A metal complex or silane that any of our cycles doses is taken only in the pose in which it lands, even where a step makes it on the face. Some have a form that is lower by 0.2 to about 2 eV, so such a step can be far too slow. A larger ligand breaks down only by the one or two routes that a rough search with the learned potential PET-MAD found easiest, and takes H in one order. That choice matters: for one Ru precursor, adding other cycles' carbon fragments cut the growth 7 to 600 times, and the precursor's own deposition thousands of times.", "rates": "Harmonic transition-state theory, on the adsorbates' own modes less a saddle's lowest, with those under 50 cm⁻¹ raised to that, and ideal gases with their full entropy. There's no tunnelling, and equivalent paths count once. Diffusion and a molecule's landing in its adsorbed state are assumed to have no barrier. An atom joins or leaves a solid, with no barrier, as a bare adatom. On a flat face a lone one usually lies well above the solid, so the last ligand may leave more easily at a real step or island. A metal atom can also do so with one of the face's O, as at a kink, and in a further run with one halogen. Either can give etching, which may or may not be real. Where DFT's layers of a compound film's own elements, or of Al or Zn, gather into islands, atoms also pass straight between those and the solids, which can speed etching as well as growth, though a step's values are a lone adatom's. Other atoms first have to leave theirs.", "simulation": "Our own mean-field rate equations, with 15 sites a nm² and nothing fitted to measurements, ran from the clean face for up to 100 cycles. Residues can go on building up for thousands, so even a growth that isn't marked as still changing may later fall, or stop. By-products never return, one with a metal, Si or B but no C or H leaves no faster than its vapour pressure in that functional allows (where it isn't also a reactant, and the calculated solids and 100 Pa of O2 can make it up; RPBE's is often many powers of ten above the others', and can give false etching), and the face keeps its structure. In a cycle, residues stay on top and block the face, and a solid that their chemical potentials favour is only noted. The precursor was also run by itself, on the steps that all its cycles on this face share, and once more with its metal's carbides, nitrides, oxides and phosphides free to grow and one atomic layer of the film within reach. Any carbon of its own can also become graphite, with no barrier, in a third such run, and in no other. In those three its own O, and its N except on a nitride, are crowded as its other fragments are. No other solid has a surface of its own, so the model can miss the growth of an oxide that ends a real window. The cycles ended sooner only where they repeated exactly, or were very slow to integrate. Any others are marked as still changing if their deposit varied by over 5% plus 0.005 atoms a nm² in the last 30, unless they swing. A swing's mean can depend on the time steps. Bare foreign adatoms that are under 1e-20 a site name no solid, unless the face also holds islands of them, or bare carbon chains.", "crowding": "A fragment's binding weakens as in DFT's layers of it, or of one with the same two or more atoms other than H, and steeply beyond the densest, which a small cell can make too sharp for a large ligand. Any other, and NH3, is raised by the layer's spreading pressure times its van der Waals footprint, and if it's volatile by at most its binding. Any attraction in DFT's layers is left out, unless single atoms gather into islands. A gas with a calculated vapour pressure counts as volatile above 1e-4 Pa, a sharp switch that can itself start or stop the growth. Only this cycle's own layers lend their curves, so another cycle on this face may crowd the same fragment differently. A molecule that may lie on top of the layer takes almost no room, so one that evaporates slowly can pile up past a layer. A metal complex's saddle is raised as its reactants are, and any other by the mean of its two sides. There are no hydrogen bonds between unlike species, so NH3 and H2O are hindered too much. In 5678 of our rev-vdW-DF2 calculations of a fragment or a saddle in a layer of another, made after this rule was chosen, the mean rise was 0.52 eV, and 0.80 eV by this rule, whose mean error was 0.50 eV (77% of the rises' mean size). 40% of those layers were of O, CO, Cl or F, and 75% on pure metals. A full layer can jam, since a step's products need their whole size in it, which can give a false lack of growth. Growth can be very sensitive to those sizes: making one residue 7% smaller cut one cycle's a hundredfold, and giving fragments that differ only in H their own sizes, in place of one, moved some onsets by over 200 K, in several functionals alike. The model also assumes that H crowds only H, that bare metal atoms crowd only each other, that a co-reactant's own O, N, halogen, Si, B, Al or Zn species crowd only each other (but for O beside a halide or oxide precursor), and that all the rest crowd each other. In DFT's layers those groups do crowd each other. The assumption stands in for a real layer's defects and for reactions on top of it, so the groups' amounts can add up to more than a real face holds. One further run has a single group. Where a layer was calculated in two cells, and its lone fragment binds more strongly in the wider one than in the narrower, that gain is left out, as is any smaller repulsion."}, "checks_against_measurements": ["This model missed our pass mark against published processes (70% of each outcome right, and temperatures within 50 K, better than guessing their median and 75% in order). So did an earlier version, whose cases guided its changes. It ran at its own doses, on flat faces, and is fitted to no case, but wasn't built blind to any. Growth counted, self-limited or not, at any temperature that the paper tried, unless one foreign solid stayed favoured. The figures are rev-vdW-DF2's. Its new cases are too few for a pass. Of 6 processes that grew the metal, it grew it in 3, but all of those are just old cases with one more dose. In 6 that grew an oxide or a nitride, it grew no metal, but nothing else either. For 7 precursors, its temperatures of decomposition were a mean 219 K from the published ones (42% of the absolute temperature; +162 K with its sign), or 120 K (23%; +40 K) if their carbon can become graphite, against 85 K for guessing their median. Many of the published ones are only upper bounds, and one is disputed. On the old cases, which are no test of the changes, it grew the metal in 19 of the 24 that did (RPBE in 4, and rev-vdW-DF2 in 2 if every adsorbate crowds every other), and wrongly in 3 of the 11 that didn't. It was off by 78 K (16%; +58 K) in 18 lowest reported temperatures of growth, against 47 K for guessing, and by 267 K (50%; +255 K) in 8 of decomposition, or 126 K (24%; +37 K) with graphite, against 86 K. Temperatures outside 50 to 650 °C count as those ends, and without graphite 9 of the 15 precursors didn't decompose below 650 °C. Most of the processes that grew the metal burn the ligands of Ru, Rh or Ir, and none confirms the model's growth from a chloride, or of a silicide or an aluminide.", "The model also missed our pass mark on published processes for Co, Cu, Ni, Pt, W and four nitrides, with no silicide or aluminide among them. They were listed beforehand, but the model was then changed after runs on closely related cycles, and a few weren't calculated. In rev-vdW-DF2 it grew the metal in 13 of 15 that did (7 if every adsorbate crowds every other, and 4 in RPBE), though two of those were only a Cu precursor's own decomposition. The count stayed at 13 until more of nitrogen's steps were added, which made it 14, but that came after these results had been seen, so the gain is no test. It grew the metal in just 2 of 12 more that had been set aside as poorer tests. It grew a conducting nitride in 2 of 10 that did, and only from 450 °C. Of 28 that gave an oxide, another nitride or nothing, it wrongly grew the conductor in 11 (4 with that crowding), and nothing in 14. With O₂ or O₃ as the only co-reactant, all 12 processes of Co, Cu, Ni and W really gave oxides, but it gave the metal in 7. It was off by a mean 122 K (23% of the absolute temperature; +89 K with its sign) in 11 lowest reported temperatures of growth, most of all on the nitrides, against 79 K for guessing their median. In 11 temperatures of decomposition, many only bounds and none on Cu or Ni, it was off by 264 K (51%; +264 K), or 135 K (26%; +84 K) with graphite, against 66 K. Those figures count as 650 °C the 2 that didn't grow below that, and the 7 that didn't decompose (1 with graphite).", "Against the tabulated enthalpies of 26 whole reactions of 12 precursors (halides, carbonyls and RuO₄), for each molecule of precursor, the mean absolute error was 1.57 eV (47% of the mean size) in rev-vdW-DF2, 1.59 (47%) in r²SCAN+rVV10, 1.94 (57%) in optB88-vdW and 1.76 (52%) in RPBE. Every one was too far uphill in every method, so the methods' spread doesn't show this error. VASP repeated three of them in all but RPBE, and was a further 0.05 to 0.36 eV uphill (2% to 13% of the error). In rev-vdW-DF2, 93 differences between them of over 0.3 eV (5.1 on average) were 15% off, and 95% had the right sign. So rev-vdW-DF2 missed our pass mark (0.5 eV and 15%). For 3 that burn two precursors' ligands, the mean absolute error was 5.53 eV (8.9% of the mean size) in rev-vdW-DF2, 4.46 (7.1%) in r²SCAN+rVV10, 5.67 (9.1%) in optB88-vdW and 4.88 (7.8%) in RPBE. So rev-vdW-DF2 missed our pass mark (the same).", "Against 15 barriers of small molecules on Ru, Rh, Ir and NiAl, derived from measurements (three are those of functionals that match molecular beams, one of them RPBE), the mean absolute error was 0.41 eV (46% of the mean size) in rev-vdW-DF2, 0.50 (55%) in r²SCAN+rVV10, 0.35 (39%) in optB88-vdW and 0.16 (18%) in RPBE. On average rev-vdW-DF2 put the 7 from the gas 0.56 eV (77%) too low, the 5 splittings on the surface 0.29 eV (31%) too low and the 3 recombinations 0.28 eV (22%) too high. In rev-vdW-DF2, 29 differences between them of over 0.2 eV (0.87 on average) were 58% off, and 86% had the right sign. So rev-vdW-DF2 missed our pass mark (0.2 eV and 25%, with differences under 50% off and 85% right in sign). RPBE met it. Trends between faces are barely tested. No measured case had a halogen, a precursor or a large ligand, or was on Mo or a silicide.", "Against 9 binding energies of H, O and small molecules on Ru, Rh and Ir, derived from measurements, the mean absolute error was 0.33 eV (29% of the mean size) in rev-vdW-DF2, 0.49 (43%) in r²SCAN+rVV10, 0.33 (29%) in optB88-vdW and 0.29 (25%) in RPBE. In rev-vdW-DF2, all of them were too strong. RPBE's error is mostly that of NH₃ and two alkanes, which it binds too weakly or not at all. In rev-vdW-DF2, 7 differences between them of over 0.2 eV (0.61 on average) were 25% off, and 100% had the right sign. So rev-vdW-DF2 missed our pass mark (0.2 eV and 25%, with differences under 50% off and 85% right in sign). Trends between faces are barely tested. No measured case had a halogen, a precursor or a large ligand, or was on Mo or a compound."], "this_network": {"fragments": 66, "steps": {"with a saddle": 102, "with an estimated top": 1}, "layers": 17}, "how_steps_are_given": "Each functional's list is the reaction energy and the barrier (electronic, in eV), and log10 of the rate constant per second at 200, 300 and 400 °C. All are for the bare face, and count from reactants that lie apart, so crowding changes them. A rate is the constant times each reactant's coverage, and a landing's is for one site at its dose's pressure. The bonds and the prefactor are rev-vdW-DF2's, and the prefactor goes with the electronic barrier at 300 °C. The lists of fastest steps rank only scissions, chosen transfers and desorption, and not additions or most other reverse steps, which may be faster.", "cycle": {"simulation": "rev-vdW-DF2's at 275 °C", "outcome": "self-limited growth", "its last cycle's balance for each Cu atom, to two figures, without traces but with side reactions, which an endless supply of gas can make huge": "Cu(acac)2(g) + 0.93 H2(g) + 0.065 NH3(g) → Cu(s) + 0.98 Hacac(g) + CH3CCH(g) + CH2CO(g) + H2O(g)", "route": "One closed route along that cycle's net flows, for one unit of Cu. Others run beside it, so its net reaction needn't be the balance. On balance this route takes up no NH3.", "net": {"reaction": "Cu(acac)2(g) + H2(g) → Cu(s) + Hacac(g) + CH3CCH(g) + CH2CO(g) + H2O(g)", "electronic energy, and free energy at 200, 300 and 400 °C with each gas at 1 bar, in eV": {"rev-vdW-DF2": [2.13, 0.3, -0.07, -0.43], "r²SCAN+rVV10": [2.54, 0.71, 0.34, -0.01], "optB88-vdW": [2.26, 0.42, 0.06, -0.3], "RPBE": [1.62, -0.21, -0.58, -0.94]}, "agreement": "The functionals disagree on the sign at 300 °C, where they differ by up to 0.92 eV, or 350% of its mean size.", "by_other_methods": {"about": "Enthalpy at 298 K, partly from measurement. The gases and the solid's free atoms are in each method, in Gaussians, with rev-vdW-DF2's vibrations. The atoms condense by their elements' measured enthalpies of sublimation (CRC Handbook, 2000), and a compound forms from its elements in rev-vdW-DF2. It has no spin–orbit coupling, whose lowering of a heavy atom would put deposition further downhill. No rate or simulation uses it. Against the tabulated enthalpies of 12 reductions of gaseous halides and oxides by H₂, the mean absolute error was 0.46 eV (20% of the mean size) in ωB97M-V, 0.55 (23%) in ωB97M(2) and 0.35 (15%) in CCSD(T). So ωB97M-V missed our pass mark (0.5 eV and 15%). On the 26 reactions by which the slabs' methods were checked, the mean absolute error was 0.72 eV (21% of the mean size) in ωB97M-V, 0.85 (25%) in ωB97M(2) and 0.32 (9.4%) in CCSD(T). On the 3 that burn ligands, the mean absolute error was 1.68 eV (2.7% of the mean size) in ωB97M-V, 1.68 (2.7%) in ωB97M(2) and 0.32 (2.1%) in CCSD(T) (on the 1 that gave a value). No scored case had Rh or Ir.", "enthalpy_at_25_°C_eV": {"ωB97M-V": 2.11, "ωB97M(2)": 2.01}}}, "doses": [{"dose": "Cu(acac)2", "sum": "Cu(acac)2(g) → Cu(s) + Hacac(g) + CH3C(CH)O* + CH2CO(g)", "steps": [{"step": "Cu(acac)2(g) → Cu(acac)2*", "rev-vdW-DF2": [-1.55, 0.0, 3.7, 3.7, 3.6], "r²SCAN+rVV10": [-2.0, 0.0, 3.7, 3.7, 3.6], "optB88-vdW": [-1.8, 0.0, 3.7, 3.7, 3.6], "RPBE": [0.94, 0.94, -11.4, -9.6, -8.2]}, {"step": "Cu(acac)2* → Cu(acac)* + acac*", "rev-vdW-DF2": [-0.04, 0.1, 11.4, 11.6, 11.7], "r²SCAN+rVV10": [-0.05, 0.1, 11.4, 11.6, 11.8], "optB88-vdW": [0.02, 0.11, 11.3, 11.5, 11.7], "RPBE": [-0.54, 0.0, 13.0, 13.1, 13.1], "bonds_at_the_saddle": "Cu–O 2.41 Å", "log10_prefactor": 12.5}, {"step": "Cu(acac)* → Cu* + acac*", "rev-vdW-DF2": [0.57, 0.67, 5.7, 7.0, 7.8], "r²SCAN+rVV10": [0.52, 0.65, 5.9, 7.1, 7.9], "optB88-vdW": [0.53, 0.62, 6.3, 7.4, 8.2], "RPBE": [0.96, 1.08, 1.3, 3.3, 4.7], "bonds_at_the_saddle": "Cu–O 2.54 Å", "log10_prefactor": 12.8}, {"step": "acac* → CH3C(O)CHC(CH2)O* + H*", "rev-vdW-DF2": [0.44, 1.16, 1.4, 3.2, 4.5], "r²SCAN+rVV10": [0.18, 1.05, 2.5, 4.1, 5.3], "optB88-vdW": [0.57, 1.29, -0.1, 2.0, 3.5], "RPBE": [0.95, 1.57, -3.0, -0.4, 1.4], "bonds_at_the_saddle": "C–H 1.68 Å", "log10_prefactor": 13.4}, {"step": "CH3C(O)CHC(CH2)O* → CH3C(CH)O* + CH2CO*", "rev-vdW-DF2": [1.32, 1.32, 0.9, 3.3, 5.0], "r²SCAN+rVV10": [1.51, 1.53, -1.4, 1.4, 3.3], "optB88-vdW": [1.31, 1.31, 1.2, 3.5, 5.2], "RPBE": [0.72, 0.98, 4.5, 6.2, 7.5], "bonds_at_the_saddle": "C–C 2.54 Å", "log10_prefactor": 14.9}, {"step": "acac* + H* → Hacac*", "rev-vdW-DF2": [-0.1, 0.94, 4.2, 5.8, 7.0], "r²SCAN+rVV10": [0.28, 1.18, 1.6, 3.7, 5.2], "optB88-vdW": [-0.1, 0.99, 3.6, 5.4, 6.6], "RPBE": [-0.41, 1.01, 3.3, 5.1, 6.4], "bonds_at_the_saddle": "O–H 1.42 Å", "log10_prefactor": 14.1}, {"step": "Hacac* → Hacac(g)", "rev-vdW-DF2": [0.58, 0.58, 10.8, 11.7, 12.3], "r²SCAN+rVV10": [0.81, 0.81, 8.3, 9.7, 10.6], "optB88-vdW": [0.73, 0.73, 9.2, 10.4, 11.2], "RPBE": [-0.42, 0.0, 13.0, 13.1, 13.1], "log10_prefactor": 16.8}, {"step": "CH2CO* → CH2CO(g)", "rev-vdW-DF2": [0.39, 0.39, 12.1, 12.6, 13.0], "r²SCAN+rVV10": [0.55, 0.55, 10.4, 11.2, 11.8], "optB88-vdW": [0.42, 0.42, 11.7, 12.3, 12.7], "RPBE": [-0.16, 0.0, 13.0, 13.1, 13.1], "log10_prefactor": 16.0}, {"step": "Cu* → Cu(s)", "reaction_energy_eV": {"rev-vdW-DF2": -0.81, "r²SCAN+rVV10": -0.97, "optB88-vdW": -0.76, "RPBE": -0.7}}]}, {"dose": "NH3", "sum": "CH3C(CH)O* + 1/2 NH3(g) → CH3CC* + H2O(g) + 1/2 NH*", "steps": [{"step": "CH3C(CH)O* → CH3C(C)O* + H*", "rev-vdW-DF2": [0.83, 1.45, -0.7, 1.8, 3.5], "r²SCAN+rVV10": [0.8, 1.48, -1.0, 1.5, 3.3], "optB88-vdW": [0.87, 1.5, -1.2, 1.3, 3.1], "RPBE": [0.86, 1.53, -1.5, 1.1, 2.9], "bonds_at_the_saddle": "C–H 1.86 Å", "log10_prefactor": 14.5}, {"step": "CH3C(C)O* → CH3CC* + O*", "rev-vdW-DF2": [0.29, 1.14, 0.8, 2.9, 4.3], "r²SCAN+rVV10": [0.09, 1.06, 1.7, 3.6, 5.0], "optB88-vdW": [0.25, 1.13, 1.0, 3.0, 4.5], "RPBE": [0.43, 1.39, -1.8, 0.7, 2.5], "bonds_at_the_saddle": "C–O 1.89 Å", "log10_prefactor": 12.9}, {"step": "NH3(g) → NH3*", "times": "1/2", "rev-vdW-DF2": [-0.68, 0.0, 5.3, 5.2, 5.2], "r²SCAN+rVV10": [-0.82, 0.0, 5.3, 5.2, 5.2], "optB88-vdW": [-0.68, 0.0, 5.3, 5.2, 5.2], "RPBE": [-0.22, 0.0, 4.7, 4.6, 4.5]}, {"step": "NH3* + O* → NH2* + OH*", "times": "2", "rev-vdW-DF2": [-0.02, 0.52, 8.2, 9.1, 9.7], "r²SCAN+rVV10": [-0.14, 0.48, 8.6, 9.3, 9.9], "optB88-vdW": [-0.01, 0.5, 8.4, 9.2, 9.8], "RPBE": [0.13, 0.55, 7.8, 8.7, 9.4], "bonds_at_the_saddle": "N–H 2.49 Å, H–O 0.98 Å", "log10_prefactor": 13.6}, {"step": "2 OH* → H2O* + O*", "rev-vdW-DF2": [0.55, 0.55, 8.4, 9.3, 9.9], "r²SCAN+rVV10": [0.78, 0.78, 5.9, 7.5, 8.5], "optB88-vdW": [0.56, 0.56, 8.3, 9.3, 9.8], "RPBE": [0.26, 0.34, 10.2, 10.7, 11.0], "bonds_at_the_saddle": "O–H 1.38 Å, H–O 1.11 Å", "log10_prefactor": 14.2}, {"step": "H2O* → H2O(g)", "rev-vdW-DF2": [0.31, 0.31, 11.7, 12.1, 12.3], "r²SCAN+rVV10": [0.44, 0.44, 10.2, 10.8, 11.3], "optB88-vdW": [0.32, 0.32, 11.5, 11.9, 12.2], "RPBE": [-0.04, 0.0, 13.0, 13.1, 13.1], "log10_prefactor": 14.8}, {"step": "2 NH2* → NH3* + NH*", "times": "3/2", "rev-vdW-DF2": [-0.13, 0.62, 7.8, 8.7, 9.4], "r²SCAN+rVV10": [-0.07, 0.71, 6.9, 8.0, 8.7], "optB88-vdW": [-0.12, 0.64, 7.6, 8.5, 9.2], "RPBE": [-0.19, 0.61, 7.9, 8.8, 9.5], "bonds_at_the_saddle": "N–H 1.21 Å, N–H 1.40 Å", "log10_prefactor": 14.2}, {"step": "NH* + H* → NH2*", "rev-vdW-DF2": [-0.41, 1.02, 2.9, 4.8, 6.1], "r²SCAN+rVV10": [-0.29, 1.12, 1.8, 3.8, 5.3], "optB88-vdW": [-0.45, 1.05, 2.6, 4.5, 5.9], "RPBE": [-0.52, 1.05, 2.6, 4.5, 5.9], "bonds_at_the_saddle": "N–H 1.62 Å", "log10_prefactor": 13.7}]}, {"dose": "H2", "sum": "CH3CC* + H2(g) + 1/2 NH* → CH3CCH(g) + 1/2 NH3(g)", "steps": [{"step": "H2(g) → H2*", "rev-vdW-DF2": [-0.04, 0.0, 5.8, 5.7, 5.7], "r²SCAN+rVV10": [-0.05, 0.0, 5.8, 5.7, 5.7], "optB88-vdW": [-0.05, 0.0, 5.8, 5.7, 5.7], "RPBE": [0.02, 0.02, 5.8, 5.7, 5.7]}, {"step": "H2* → 2 H*", "rev-vdW-DF2": [-0.37, 0.55, 4.8, 5.6, 6.2], "r²SCAN+rVV10": [-0.67, 0.33, 7.1, 7.5, 7.7], "optB88-vdW": [-0.27, 0.67, 3.5, 4.6, 5.3], "RPBE": [-0.19, 0.75, 2.7, 3.9, 4.7], "bonds_at_the_saddle": "H–H 1.00 Å", "log10_prefactor": 10.4}, {"step": "CH3CC* + H* → CH3CCH*", "rev-vdW-DF2": [-0.48, 1.1, 2.6, 4.6, 6.0], "r²SCAN+rVV10": [-0.46, 1.26, 0.9, 3.2, 4.8], "optB88-vdW": [-0.43, 1.13, 2.2, 4.3, 5.7], "RPBE": [-0.37, 1.01, 3.5, 5.3, 6.6], "bonds_at_the_saddle": "C–H 1.43 Å", "log10_prefactor": 14.2}, {"step": "CH3CCH* → CH3CCH(g)", "rev-vdW-DF2": [1.36, 1.36, 2.8, 5.2, 6.9], "r²SCAN+rVV10": [1.79, 1.79, -1.7, 1.5, 3.7], "optB88-vdW": [1.25, 1.25, 4.0, 6.2, 7.7], "RPBE": [0.47, 0.47, 12.3, 13.1, 13.1], "log10_prefactor": 17.2}, {"step": "NH* + H* → NH2*", "values": "as above"}, {"step": "2 NH2* → NH3* + NH*", "times": "1/2", "values": "as above"}, {"step": "NH3* → NH3(g)", "times": "1/2", "rev-vdW-DF2": [0.68, 0.68, 8.7, 9.7, 10.4], "r²SCAN+rVV10": [0.82, 0.82, 7.1, 8.4, 9.3], "optB88-vdW": [0.68, 0.68, 8.6, 9.6, 10.3], "RPBE": [0.22, 0.22, 13.0, 13.1, 13.1], "log10_prefactor": 15.6}]}]}, "competing_reactions": {"fastest_steps_of_each_reactant_and_ligand": {"Cu(acac)2*": [{"step": "Cu(acac)2* → Cu(acac)* + acac*", "values": "as above"}, {"step": "Cu(acac)2* + H* → Cu(acac)* + Hacac*", "note": "Its top is the highest of several saddles.", "rev-vdW-DF2": [-0.14, 0.66, 5.8, 7.0, 7.9], "r²SCAN+rVV10": [0.23, 0.85, 3.8, 5.3, 6.4], "optB88-vdW": [-0.08, 0.69, 5.5, 6.7, 7.6], "RPBE": [-0.96, 0.73, 5.1, 6.4, 7.4], "bonds_at_the_saddle": "Cu–O 2.03 Å, O–H 1.48 Å", "log10_prefactor": 12.8}, {"step": "Cu(acac)2* → Cu(acac)2(g)", "rev-vdW-DF2": [1.55, 1.55, 1.6, 4.4, 6.4], "r²SCAN+rVV10": [2.0, 2.0, -3.2, 0.4, 2.9], "optB88-vdW": [1.8, 1.8, -1.0, 2.2, 4.5], "RPBE": [-0.94, 0.0, 13.0, 13.1, 13.1], "log10_prefactor": 18.0}], "NH3*": [{"step": "NH3* → NH3(g)", "values": "as above"}, {"step": "NH3* + N* → NH2* + NH*", "rev-vdW-DF2": [-0.7, 0.43, 8.9, 9.4, 9.7], "r²SCAN+rVV10": [-0.82, 0.46, 8.5, 9.1, 9.5], "optB88-vdW": [-0.7, 0.44, 8.8, 9.3, 9.7], "RPBE": [-0.56, 0.49, 8.2, 8.8, 9.3], "bonds_at_the_saddle": "N–H 1.20 Å, N–H 1.45 Å", "log10_prefactor": 13.2}, {"step": "NH3* + O* → NH2* + OH*", "values": "as above"}, {"step": "NH3* → NH2* + H*", "rev-vdW-DF2": [0.54, 1.65, -2.7, -0.1, 1.8], "r²SCAN+rVV10": [0.36, 1.64, -2.7, 0.0, 1.9], "optB88-vdW": [0.57, 1.69, -3.2, -0.4, 1.5], "RPBE": [0.71, 1.77, -4.1, -1.2, 0.9], "bonds_at_the_saddle": "N–H 1.67 Å", "log10_prefactor": 14.4}], "H2*": [{"step": "H2* → H2(g)", "rev-vdW-DF2": [0.04, 0.04, 11.2, 11.1, 11.0], "r²SCAN+rVV10": [0.05, 0.05, 11.1, 11.1, 11.0], "optB88-vdW": [0.05, 0.05, 11.1, 11.0, 11.0], "RPBE": [-0.02, 0.0, 11.9, 11.6, 11.5], "log10_prefactor": 11.4}, {"step": "H2* → 2 H*", "values": "as above"}], "acac*": [{"step": "acac* + NH3* → Hacac* + NH2*", "rev-vdW-DF2": [0.45, 0.81, 4.6, 5.8, 6.7], "r²SCAN+rVV10": [0.64, 0.97, 2.9, 4.5, 5.6], "optB88-vdW": [0.48, 0.82, 4.5, 5.7, 6.6], "RPBE": [0.3, 0.74, 5.4, 6.5, 7.3], "bonds_at_the_saddle": "N–H 1.46 Å, O–H 1.12 Å", "log10_prefactor": 13.0}, {"step": "acac* → CH3C(O)CHC(CH2)O* + H*", "values": "as above"}, {"step": "acac* → CH3C(CH)O* + CH3CO*", "rev-vdW-DF2": [1.1, 1.28, -0.8, 1.4, 3.1], "r²SCAN+rVV10": [1.03, 1.26, -0.6, 1.6, 3.2], "optB88-vdW": [1.2, 1.38, -1.9, 0.6, 2.3], "RPBE": [1.09, 1.5, -3.2, -0.5, 1.4], "bonds_at_the_saddle": "C–C 2.19 Å", "log10_prefactor": 12.7}]}, "the_precursor_alone": {"about": "One dose and purge of the precursor on the clean face at 400 °C, in rev-vdW-DF2's simulation.", "gases_given_off_less_taken_up_per_nm2": {"CH2CO(g)": 6.4, "Cu(acac)2(g)": -5.8, "Hacac(g)": 5.2, "H2O(g)": 2.4, "CH3CCH(g)": 2.2, "H2(g)": 0.94, "CO(g)": 0.016}, "left_on_each_nm2": {"CH3C(C)O*": 2.9, "CH2CC*": 1.2, "O*": 1.1, "CH3CC*": 0.085, "CH3C(CH)O*": 0.054}, "one_of_its_routes": "Cu(acac)2(g) → Cu(s) + 4/3 Hacac(g) + 2/3 CH3C(C)O* + 2/3 CH2CO(g)", "steps": [{"step": "Cu(acac)2(g) → Cu(acac)2*", "values": "as above"}, {"step": "Cu(acac)2* → Cu(acac)* + acac*", "values": "as above"}, {"step": "Cu(acac)* → Cu* + acac*", "values": "as above"}, {"step": "acac* → CH3C(O)CHC(CH2)O* + H*", "times": "2/3", "values": "as above"}, {"step": "CH3C(O)CHC(CH2)O* → CH3C(CH)O* + CH2CO*", "times": "2/3", "values": "as above"}, {"step": "CH3C(CH)O* → CH3C(C)O* + H*", "times": "2/3", "values": "as above"}, {"step": "acac* + H* → Hacac*", "times": "4/3", "values": "as above"}, {"step": "Hacac* → Hacac(g)", "times": "4/3", "values": "as above"}, {"step": "CH2CO* → CH2CO(g)", "times": "2/3", "values": "as above"}, {"step": "Cu* → Cu(s)", "values": "as above"}]}, "by_thermodynamics": {"about": "Each reactant's most favourable overall reaction by itself or with the film, whatever its rate, among the calculated solids and this network's gases, by rev-vdW-DF2's free energy at 300 °C.", "Cu(acac)2": {"reaction": "Cu(acac)2(g) → Cu(s) + 9/2 C(s) + 2 CO2(g) + 7/2 CH4(g)", "electronic energy, and free energy at 200, 300 and 400 °C with each gas at 1 bar, in eV": {"rev-vdW-DF2": [-3.47, -6.43, -6.98, -7.52], "r²SCAN+rVV10": [-3.21, -6.17, -6.73, -7.27], "optB88-vdW": [-3.44, -6.4, -6.96, -7.5], "RPBE": [-3.61, -6.57, -7.13, -7.67]}, "agreement": "The functionals agree on the sign at 300 °C, where they differ by up to 0.40 eV, or 6% of its mean size."}, "NH3": {"reaction": "NH3(g) → 3/2 H2(g) + 1/2 N2(g)", "electronic energy, and free energy at 200, 300 and 400 °C with each gas at 1 bar, in eV": {"rev-vdW-DF2": [0.84, -0.01, -0.12, -0.24], "r²SCAN+rVV10": [0.99, 0.14, 0.03, -0.09], "optB88-vdW": [0.77, -0.08, -0.19, -0.31], "RPBE": [0.8, -0.05, -0.16, -0.28]}, "agreement": "The functionals disagree on the sign at 300 °C, where they differ by up to 0.22 eV, or 176% of its mean size."}, "H2": "none"}, "decomposition_in_the_gas": {"method": "Single points in Gaussian bases in our DFT code, on PBE0-D3(BJ) structures, for the single steps that a search with the learned potential OrbMol-v2 found likeliest. Saddles have transition-state theory's rates, and bonds that break without one a ceiling, from rejoining at every collision. The rates are for 10 Pa of the vapour in 100 Pa of N2, and are forward ones alone, so less is lost where the products rejoin. Surfaces, chains and routes of several steps aren't counted, and can be far faster. Against 5 measured rates of silanes' and aluminium alkyls' eliminations at high pressure, the rates were off by a mean factor of 18.1 in ωB97M-V, 19.8 in PBE0-D3(BJ) and 86.0 in r²SCAN-D4. As free-energy barriers, in ωB97M-V, 8 differences between them of over 0.2 eV (0.68 on average) were 29% off, and 100% had the right sign. So ωB97M-V missed our pass mark (tenfold, with differences under 50% off and 85% right in sign). No transition metal's rate was checked, nor the slowing at low pressure. These rates aren't in the simulation.", "Cu(acac)2": {"fastest_at_400_°C": "Cu(acac)2 → Cu(acac) + acac", "log10 of a ceiling on the calculated channels' forward rate per second at 200, 300 and 400 °C": {"ωB97M-V": [-11.2, -6.0, -2.1], "PBE0-D3(BJ)": [-11.6, -6.8, -3.0], "r²SCAN-D4": [-8.2, -4.2, -1.4], "ωB97M(2)": [-9.2, -4.1, -0.4]}}, "NH3": {"fastest_at_400_°C": "NH3 → NH2 + H", "log10 of a ceiling on the calculated channels' forward rate per second at 200, 300 and 400 °C": {"ωB97M-V": [-38.2, -29.6, -23.6], "PBE0-D3(BJ)": [-36.8, -28.6, -22.7], "r²SCAN-D4": [-36.3, -28.1, -22.3], "ωB97M(2)": [-38.4, -29.8, -23.8], "CCSD(T)": [-37.9, -29.4, -23.5]}}, "H2": {"fastest_at_400_°C": "H2 → 2 H", "log10 of a ceiling on the calculated channels' forward rate per second at 200, 300 and 400 °C": {"ωB97M-V": [-39.8, -31.6, -25.8], "PBE0-D3(BJ)": [-38.0, -30.1, -24.5], "r²SCAN-D4": [-39.4, -31.3, -25.6], "ωB97M(2)": [-39.8, -31.6, -25.8], "CCSD(T)": [-40.2, -31.9, -26.1]}}}}, "simulated_growth": {"about": "Simulated every 25 °C. Growth is the metal's atoms a nm² in the last cycle, and counts from 0.15. It's unlimited, as in chemical vapour deposition, if it's over 30 or if a dose of the precursor by itself still deposits over a quarter as much after 200 to 1,900 s of it, on the shared steps, which lack any traps or routes that this cycle's add. That deposit may then still be changing, by tenfold or more. What one reactant deposits otherwise is named at about that share, and etching is a net loss of the metal. Such rates assume an endless supply of gas. Self-limited growth needn't be saturated, since the cycle may clear the residues that stop a reactant by itself. A window is where growth is self-limited, the metal's share of the deposit is within 9 at.% of the film's, the precursor doesn't go on depositing with its residues, and no foreign solid is named. One is named only if it's favoured at the end of every dose (in unlimited growth, of the precursor's), among the elements and the incomplete set of compounds, nearly all binary, that were calculated. The face also has to hold over one atom a nm² of each of its foreign elements, even if only in whole ligands, so a solid may be favoured within a window too. Of several, the one that gains most for each of its atoms is named, though another may be more stable. All four functionals put every checked deposition from a halide, a carbonyl or RuO4 too far uphill, by about half of its enthalpy's mean size, so a lack of growth, or etching, may be false even where they agree.", "doubt": "As the precursor lands, a ligand already lets go of much of its hold on the metal, so its binding includes that, and its first barriers aren't those of the whole molecule. Whether a search finds such a form is partly chance, and can make similar precursors' binding differ by over 2 eV. The precursor's carbon has no sink in the model's main runs, so any that stays shuts the face, and limits the growth by assumption. A lack of deposition by the precursor alone, or a window's upper end, is therefore no sign that it's stable. In the other limit, if its carbon can also become graphite with no barrier, which may be too easy, the precursor alone first goes on depositing at 450 °C in rev-vdW-DF2. Only bare C atoms and chains become graphite, so any other fragments can jam the face, and delay that by over 100 K. ", "rev-vdW-DF2": {"outcomes": {"50 to 125 °C": "self-limited growth", "150 to 200 °C": "no growth of Cu", "225 to 650 °C": "self-limited growth"}, "°C": [100, 150, 200, 250, 300, 350, 400], "Cu in a cycle": [1.3, 0.099, 0.14, 2.9, 5.5, 5.5, 5.8], "Cu from the precursor alone, with no sink for its carbon": [0, 0.023, 0, 0, 0, 0.013, 0], "Cu from the precursor alone, if its residues can form solids, and its carbon graphite, with no barrier": [0, 0.023, 0, 0, 0, 0.013, 0], "still_changing_in_the_last_cycle": "125 °C", "earlier_cycles_that_did_grow_where_the_last_doesn't,_if_ten_or_more": {"150 °C": 36}, "C left in broken ligands by its first dose": [0.7, 4.1, 11, 17, 17, 14, 13]}, "r²SCAN+rVV10": {"outcomes": {"50 °C": "no growth of Cu", "75 to 650 °C": "self-limited growth"}, "°C": [100, 150, 200, 250, 300, 350, 400], "Cu in a cycle": [0.82, 1.4, 0.83, 2.2, 3.1, 3.1, 3.2], "Cu from the precursor alone, with no sink for its carbon": [0, 0, 0.015, 0, 0, 0, 0.0055], "Cu from the precursor alone, if its residues can form solids, and its carbon graphite, with no barrier": [0, 0, 0.015, 0, 0, 0, 0.0079], "still_changing_in_the_last_cycle": "175 °C", "earlier_cycles_that_did_grow_where_the_last_doesn't,_if_ten_or_more": {"50 °C": 13}, "C left in broken ligands by its first dose": [6.8, 13, 16, 13, 17, 17, 16], "at_50_°C_where_the_cycles_give_no_growth": {"left_on_each_nm2": {"H*": 7.1, "NH*": 4.4, "acac*": 3.4}, "most_limiting_step": "NH* + H* → NH2*, in the dose and purge of NH3. Its barrier on the bare face is 1.12 eV. Made ten times faster both ways, it raises the growth a few cycles later from 0.064 to 0.21, the most of 9 tried that pile up no residue. Over the last 20 of 200 more cycles the mean growth is 0.22 with that haste, and 0.064 without."}}, "optB88-vdW": {"outcomes": {"50 to 100 °C": "no growth of Cu, with solid Cu3N (which is unstable to its elements at 300 °C, and so stands for an impure film) favoured", "125 °C": "self-limited growth, with solid Cu3N (which is unstable to its elements at 300 °C, and so stands for an impure film) favoured", "150 °C": "self-limited growth", "175 to 200 °C": "no growth of Cu", "225 to 650 °C": "self-limited growth"}, "°C": [100, 150, 200, 250, 300, 350, 400], "Cu in a cycle": [0.071, 0.22, 0.06, 1.8, 5.5, 5.5, 5.7], "Cu from the precursor alone, with no sink for its carbon": [0, 0.022, 0, 0, 0, 0.019, 0.014], "Cu from the precursor alone, if its residues can form solids, and its carbon graphite, with no barrier": [0, 0.022, 0, 0, 0, 0.022, 0.019], "still_changing_in_the_last_cycle": "150 to 175 °C", "earlier_cycles_that_did_grow_where_the_last_doesn't,_if_ten_or_more": {"175 °C": 38, "200 °C": 10}, "C left in broken ligands by its first dose": [0.034, 0.45, 4.9, 16, 17, 15, 12], "at_100_°C_where_the_cycles_give_no_growth": {"left_on_each_nm2": {"NH*": 3.5, "acac*": 2.9, "N*": 2.6}, "most_limiting_step": "H2* → 2 H*, in the dose and purge of H2. Its barrier on the bare face is 0.67 eV. Made ten times faster both ways, it raises the growth a few cycles later from 0.07 to 0.34, the most of 8 tried that pile up no residue. Over the last 20 of 200 more cycles the mean growth is 0.41 with that haste, and 0.066 without."}}, "RPBE": {"outcomes": {"50 to 650 °C": "no growth of Cu"}, "°C": [100, 150, 200, 250, 300, 350, 400], "Cu in a cycle": [0, 0, 0, 0, 0, 0, 0], "Cu from the precursor alone, with no sink for its carbon": [0, 0, 0, 0, 0, 0, 0], "Cu from the precursor alone, if its residues can form solids, and its carbon graphite, with no barrier": [0, 0, 0, 0, 0, 0, 0], "C left in broken ligands by its first dose": [0, 0, 0, 0, 0, 0, 0], "at_400_°C_where_the_cycles_give_no_growth": {"left_on_each_nm2": {}, "most_limiting_step": "Cu(acac)2* → Cu(acac)* + acac*, in the dose and purge of Cu(acac)2. Its barrier on the bare face is 0.00 eV. Made ten times faster both ways, it raises the growth a few cycles later from 8.5e-08 to 1.4e-07, the most of 28 tried that pile up no residue. Over the last 20 of 200 more cycles the mean growth is 1.4e-07 with that haste, and 8.5e-08 without."}}, "rev-vdW-DF2, if every adsorbate crowds every other": {"50 to 75 °C": "no growth of Cu", "100 to 125 °C": "self-limited growth", "150 to 225 °C": "no growth of Cu", "250 to 650 °C": "self-limited growth"}}, "one_simulated_cycle": {"about": "Cycle 4 of rev-vdW-DF2's simulation at 275 °C, on each nm². Only the largest amounts are given.", "doses": [{"dose": "Cu(acac)2", "gases_given_off_less_taken_up": {"CH2CO(g)": 5.5, "Cu(acac)2(g)": -5.4, "Hacac(g)": 5.3, "H2(g)": 0.13, "H2O(g)": 0.013, "CH3CCH(g)": 0.0067}, "left_after_its_purge": {"CH3C(CH)O*": 5.4, "CH3C(C)O*": 0.16, "N*": 0.052}}, {"dose": "NH3", "gases_given_off_less_taken_up": {"H2O(g)": 5.3, "NH3(g)": -3.3, "CH3CCH(g)": 2.4, "NHNH(g)": 0.16, "H2(g)": 0.052, "N2(g)": 0.011}, "left_after_its_purge": {"NH*": 2.5, "CH3CC*": 2.1, "CH2CC*": 0.81, "N*": 0.49, "CH3C(CH)O*": 0.16, "CH3C(C)O*": 0.075}}, {"dose": "H2", "gases_given_off_less_taken_up": {"H2(g)": -5.2, "CH3CCH(g)": 3.0, "NH3(g)": 3.0, "H2O(g)": 0.1, "CH3C(CH2)OH(g)": 0.03}, "left_after_its_purge": {"CH3C(CH)O*": 0.066, "N*": 0.054}}]}, "simulated_window_up_to_400_°C": {"rev-vdW-DF2": "50 to 125 and 225 to 400 °C", "r²SCAN+rVV10": "75 to 400 °C", "optB88-vdW": "150 and 225 to 400 °C", "RPBE": "none", "agreement": "The functionals disagree on whether there is one.", "rev-vdW-DF2, if every adsorbate crowds every other": "100 to 125 and 250 to 400 °C", "what the precursor's own deposition leaves of each window if its carbon can also become graphite with no barrier": {"rev-vdW-DF2": "50 to 125 and 225 to 400 °C", "r²SCAN+rVV10": "75 to 400 °C", "optB88-vdW": "150 and 225 to 400 °C"}, "caveat": "Within rev-vdW-DF2's window, a long dose of the precursor by itself favours solid C. It might go on decomposing on that solid, which the model can't show, so a real window may end far lower.", "solids_within_a_cycle": "At 275 °C rev-vdW-DF2 favours solid C after NH3, by 1.15 eV an atom. The model keeps such atoms on top, for another dose to remove, so a real film may be less pure, or that solid.", "self-limited growth, without the window's other conditions": {"rev-vdW-DF2": "50 to 125 and 225 to 400 °C", "r²SCAN+rVV10": "75 to 400 °C", "optB88-vdW": "125 to 150 and 225 to 400 °C", "RPBE": "none"}}}